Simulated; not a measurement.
{"formula": "CaPd3Bi2", "space_group": "C2/m", "property": "orbital make-up of the electronic states", "method": {"name": "r²SCAN, with Löwdin's projections of the states", "program": "our DFT code", "known_error": "In our tests on 61 crystals, our DFT code and VASP agreed within 0.05 eV on a centre and 1 point on a share nine times in ten, but another choice of orbitals often changes a share by 10 to 60% of itself, and typically moves a centre by 0.1 eV, or by 0.3 for an early metal's d and 0.7 for a metal's p."}, "notes": ["Our DFT code projects the states on free atoms' orbitals, made orthogonal by Löwdin's method, and our own script averages over energy, so counts and shares are approximate.", "A shell's centre is the mean energy of the middle 80% of its filled states, over all its element's atoms, and its marks are the means around their 10% and 90% points. Its count includes its share of the bonds, so a formally empty shell has one too.", "Energies are from the Fermi level, and states are counted down to −12 eV, or −17 for Bi 6s and Bi 6p. A shell may have gaps between its marks, so its centre is a mean and needn't be a level. Weight in a distant band can pull a mark far out, and the centre too.", "Densities of states are of both spins, and are converged to about 5%, except beside narrow peaks and in dips. Those at the Fermi level are averaged over about 0.1 eV, so beside a steep edge they take in its tail.", "The rest of the states lies in shells that aren't named, such as most elements' outer s, or in no orbital, as between the atoms. Most metals' empty p shells aren't projected on, so their neighbours' counts and shares take in part of that weight.", "The empty d shell of Ca is projected on for the shares, and not for the counts.", "The d shell of Ca is wide enough to take in part of the neighbours' states, so its weight at the Fermi level can be too high.", "These states are calculated without spin–orbit coupling, which would split Bi 6p."], "values": {"filled_shells": {"Pd 4d": {"electrons_per_atom": 9.4, "centre_eV": -2.89, "lower_mark_eV": -4.4, "upper_mark_eV": -1.5}, "Bi 6s": {"electrons_per_atom": 1.8, "centre_eV": -11.34, "lower_mark_eV": -12.3, "upper_mark_eV": -5.4}, "Bi 6p": {"electrons_per_atom": 3.5, "centre_eV": -3.35, "lower_mark_eV": -5.3, "upper_mark_eV": -0.6}}, "states_at_the_fermi_level_per_eV_per_atom": 0.41, "mean_states_per_eV_per_atom_in_ranges_from_the_fermi_level": {"−1.5 to 0 eV": 0.55, "−0.3 to 0 eV": 0.41, "0 to 0.3 eV": 0.43, "0 to 1.5 eV": 0.36}, "shares_at_the_fermi_level_percent": {"Bi 6p": 42, "Pd 4d": 32, "Ca 3d": 10, "Bi 6s": 4, "the rest": 12}, "states_at_the_fermi_level_per_eV_per_atom_of_its_element": {"Ca 3d": 0.25, "Pd 4d": 0.26, "Bi 6s": 0.044, "Bi 6p": 0.52}}, "structure": {"cell": {"a": 16.87, "b": 4.753, "c": 6.655, "beta": 99.62}, "sites": [["Ca", "4i", 0.1198, 0, 0.1585], ["Pd", "4i", 0.0679, 0, 0.6491], ["Pd", "4i", 0.2959, 0, 0.1008], ["Pd", "4i", 0.3673, 0, 0.5094], ["Bi", "4i", 0.2304, 0, 0.6971], ["Bi", "4i", 0.4837, 0, 0.2303]], "relaxed_in": "r²SCAN", "starting_structure": "a calculated one from the Alexandria database"}, "ground_state": {"method": "r²SCAN", "program": "our DFT code", "energy_above_hull_meV_per_atom": 19, "magnetic_order": "none"}, "notes_on_the_results": {"notes": ["Within 1.5 eV of the Fermi level the density of states, per eV and atom and averaged over about 0.1 eV, is highest (0.80) at −1.40 eV. Within 1.5 eV of the Fermi level it is lowest (0.29) at +0.75 eV."]}, "run_times": {"this_property": ["Our DFT code, r²SCAN single point with density of states, 2 runs (12 atoms, 384 k-points, 2,250-point k-mesh for the density of states): 94 s to 1.7 min each on 16 vCPUs (AMD EPYC).", "Of these, the runs added for the analysis of the shells (methods run: r²SCAN) used 27 vCPU-minutes.", "Of these, the runs added for the analysis of the Fermi level (methods run: r²SCAN) used 25 vCPU-minutes.", "A calculation may also rest on runs that weren't added for it."]}}